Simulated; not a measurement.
{"series": "Capture at the levels of Ru_Ga in zinc-blende GaAs", "what_changes": "the charge", "about": "These values are gathered from the members' own records, and the series may have further members that aren't given here. A pair of members is compared in the methods that have both. The methods disagree on it if two put it in opposite orders, each by more than any stated margin, and it's otherwise too close to tell if one is within that margin. Signs are counted likewise. A percentage is null where the mean size is within the margin. Agreement between methods doesn't show that they're right.", "quantities": [{"quantity": "the level above the valence band, in eV", "methods_and_checks": ["DFT, in supercells of 120 to 224 sites, with the screened hybrid HSE06, r²SCAN with 1/ε∞ of exact exchange (DD-r²SCAN), the middle-range hybrid HISS and plain r²SCAN. Each has its own band edges and its own curves, along the line between the two charges' minima. A small v is a vacancy. HSE06's levels passed their lab check, missing 55 measured ones, mostly in Si, Ge and GaN, by 0.13 eV on average (10% of the gap), while HISS's and r²SCAN's failed it. HSE06's differences within a host missed by 0.14 eV, nearly their own mean size, its only three in oxides were about 0.4 eV too shallow, and no gate oxide or silicon nitride was checked."], "members": [{"member": "(+1/0)", "HSE06": 0.6, "DD-r²SCAN": 0.63, "HISS": 0.61, "r²SCAN": 0.5}, {"member": "(0/-1)", "note": "Its own record has further notes.", "HSE06": 1.06, "DD-r²SCAN": 1.09, "HISS": 1.08, "r²SCAN": 0.94}], "agreement": {"margin": 0.03, "all methods": {"on_each_member's_sign": {"agree": 2, "disagree": 0}, "on_each_pair's_order": {"disagree": 0}}, "DD-r²SCAN against HSE06": {"on_each_member's_sign": {"agree": 2, "disagree": 0}, "on_each_pair's_order": {"disagree": 0}, "mean_difference": 0.03, "mean_absolute_difference_as_percent_of_the_mean_size": 3.6, "mean_absolute_difference_in_changes_between_members_as_percent_of_their_mean_size": 0.0}, "HISS against HSE06": {"on_each_member's_sign": {"agree": 2, "disagree": 0}, "on_each_pair's_order": {"disagree": 0}, "mean_difference": 0.015, "mean_absolute_difference_as_percent_of_the_mean_size": 1.8, "mean_absolute_difference_in_changes_between_members_as_percent_of_their_mean_size": 2.2}, "r²SCAN against HSE06": {"on_each_member's_sign": {"agree": 2, "disagree": 0}, "on_each_pair's_order": {"disagree": 0}, "mean_difference": -0.11, "mean_absolute_difference_as_percent_of_the_mean_size": 13.3, "mean_absolute_difference_in_changes_between_members_as_percent_of_their_mean_size": 4.3}}}, {"quantity": "the mean of the two charges' relaxation energies, in eV", "methods_and_checks": ["DFT, in supercells of 120 to 224 sites, with the screened hybrid HSE06, r²SCAN with 1/ε∞ of exact exchange (DD-r²SCAN), the middle-range hybrid HISS and plain r²SCAN. Each has its own band edges and its own curves, along the line between the two charges' minima. A small v is a vacancy. These missed their lab check: 20 in HSE06, mostly in GaN, were too large by 0.17 eV on average (53% of their mean), as an offset and not a factor, though changes within a host were good to 28%."], "members": [{"member": "(+1/0)"}, {"member": "(0/-1)", "note": "Its own record has further notes."}]}, {"quantity": "the classical barrier to capturing an electron, in eV, where the level is in the gap and the curves give one under 2.5", "methods_and_checks": ["DFT, in supercells of 120 to 224 sites, with the screened hybrid HSE06, r²SCAN with 1/ε∞ of exact exchange (DD-r²SCAN), the middle-range hybrid HISS and plain r²SCAN. Each has its own band edges and its own curves, along the line between the two charges' minima. A small v is a vacancy. These missed their lab check: half of 16 in HSE06 were 0.12 to 2.3 eV where the measured activation energy is under 0.09, so a high one doesn't show that the real capture is slow."], "members": [{"member": "(+1/0)", "note": "HSE06's, DD-r²SCAN's, HISS's and r²SCAN's rest on an extended curve."}, {"member": "(0/-1)", "note": "Its own record has further notes. HSE06's, DD-r²SCAN's and HISS's rest on an extended curve.", "HSE06": 0.03, "DD-r²SCAN": 0.02, "r²SCAN": 0.03}]}, {"quantity": "the classical barrier to capturing a hole, in eV, where the level is in the gap and the curves give one under 2.5", "methods_and_checks": ["DFT, in supercells of 120 to 224 sites, with the screened hybrid HSE06, r²SCAN with 1/ε∞ of exact exchange (DD-r²SCAN), the middle-range hybrid HISS and plain r²SCAN. Each has its own band edges and its own curves, along the line between the two charges' minima. A small v is a vacancy. These missed their lab check: half of 16 in HSE06 were 0.12 to 2.3 eV where the measured activation energy is under 0.09, so a high one doesn't show that the real capture is slow."], "members": [{"member": "(+1/0)"}, {"member": "(0/-1)", "note": "Its own record has further notes. HSE06's, DD-r²SCAN's, HISS's and r²SCAN's rest on an extended curve."}]}]}